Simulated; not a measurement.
{"formula": "Cs3Li2UCl9", "space_group": "P-3m1", "property": "electric field gradients and quadrupole couplings", "method": {"name": "r²SCAN+U (U = 1 eV on uranium)", "program": "dft", "known_error": "In our tests on 74 crystals, none a known magnet or with a U, 83 quadrupole couplings lay typically 10% from the measured ones, but small ones can be far off, and in four salts with nearly degenerate d orbitals Fe's Mössbauer splittings were mostly 1.6 to 3 times too large."}, "notes": ["The gradients are for atoms at rest. Vzz is the tensor's principal value of largest size. A coupling is the size of eQVzz/h, for the isotope's tabulated quadrupole moment Q (Stone, IAEA, INDC(NDS)-0833, 2021). A site's number counts its element's sites in the structure's order.", "Spin–orbit coupling is left out, which can move the gradients at and beside U. In our tests it moved some heavy elements' by next to nothing, and Bi's in Bi₂Se₃ by over half.", "The gradients are those of the magnetic state, whose order, uneven filling of the orbitals or slight distortion can give a site a gradient or an asymmetry that the structure's symmetry forbids. Where it makes a site's atoms differ, the largest is given. An NQR line leaves out the hyperfine field of that order, which would split it.", "The remaining notes are on the crystal's structure and ground state.", "The ground state's moments on uranium are the spins alone, without the orbital moments that spin–orbit coupling brings. The real moments on uranium, and their order, may be quite different, or they may vanish.", "In our tests on UO₂, CeO₂ and CeF₃, the gap in r²SCAN+U was about 1 to 3 eV too narrow (against the measured gaps in Chen and Kaltsoyannis, J. Phys. Chem. C 126, 11426, 2022; Lukens et al., Chemical Science, 2023; and Itoh et al., Journal of Luminescence, 2009).", "With spin–orbit coupling a gap in r²SCAN+U is usually too narrow, so it needn't be nearer the real one than the gap without.", "r²SCAN+U can choose the wrong magnetic order, or give one to a crystal that really has none."], "caution": "The crystal's structure or ground state is in some doubt; see the notes after the results.", "values": {"sites": {"Cs1": {"Vzz_1e21_V_per_m2": 5.23, "asymmetry": 0.0, "isotope": "133Cs", "quadrupole_coupling_size_MHz": 0.434, "highest_NQR_line_MHz": 0.093}, "Cs2": {"Vzz_1e21_V_per_m2": -0.84, "asymmetry": 0.0, "isotope": "133Cs", "quadrupole_coupling_size_MHz": 0.07, "highest_NQR_line_MHz": 0.015}, "Li": {"Vzz_1e21_V_per_m2": 0.135, "asymmetry": 0.0, "isotope": "7Li", "quadrupole_coupling_size_MHz": 0.131, "highest_NQR_line_MHz": 0.065}, "U": {"Vzz_1e21_V_per_m2": null}, "Cl1": {"Vzz_1e21_V_per_m2": 3.21, "asymmetry": 0.25, "Vzz_axis": "towards a neighbouring Li", "isotope": "35Cl", "quadrupole_coupling_size_MHz": 6.35, "highest_NQR_line_MHz": 3.21}, "Cl2": {"Vzz_1e21_V_per_m2": 3.45, "asymmetry": 0.04, "Vzz_axis": "towards a neighbouring U", "isotope": "35Cl", "quadrupole_coupling_size_MHz": 6.81, "highest_NQR_line_MHz": 3.4}}}, "structure": {"cell": {"a": 7.442, "c": 9.404}, "sites": [["Cs", "1a", 0, 0, 0], ["Cs", "2d", "1/3", "2/3", 0.3034], ["Li", "2d", "1/3", "2/3", 0.9017], ["U", "1b", 0, 0, 0.5], ["Cl", "3e", 0.5, 0, 0], ["Cl", "6i", 0.1658, 0.8342, 0.6627]], "relaxed_in": "r²SCAN+U (U = 1 eV on uranium)", "starting_structure": "a calculated one from the Alexandria database"}, "ground_state": {"method": "r²SCAN+U", "program": "dft", "energy_above_hull_meV_per_atom": 15, "magnetic_order": "ferromagnetic", "kind_of_order_is_decided_in_this_method": false}, "notes_on_the_results": {"notes": ["In 10²¹ V/m², Vzz comes out as +6.74 (asymmetry 0.00) at U. That isn't given as a value, since the f shell may be partly filled, and this calculation can't be relied on for which of its orbitals are filled.", "By Löwdin's projections, Cl1's p orbital along the axis of Vzz holds 1.90 electrons, and the two across it 1.88 each on average; Cl2's p orbital along the axis of Vzz holds 1.74 electrons, and the two across it 1.82 each on average. These counts move charge from anions to cations, so they compare only between sites with like neighbours, and to about 0.03 electron. In our tests an imbalance of under 0.2 electron followed the gradient poorly.", "The remaining notes are on the crystal's structure and ground state.", "The magnetic order is undecided, since the lowest states are too close to rank with confidence. The spins lie 7.4 Å or more apart and hardly couple, so they would be paramagnetic at all but the lowest temperatures.", "The gap depends on the order: in r²SCAN+U and on the same k-points, another state, with opposed spins and no net moment, has a gap that is 0.07 eV wider.", "The electrons with a U may settle in several states, and this is the lowest that a search found in this cell."]}, "run_times": {"this_property": ["r²SCAN+U single point with electric field gradients (15 atoms, 144 k-points, spin-polarised): 19 s on 16 vCPUs (Intel Xeon).", "r²SCAN+U single point (15 atoms, 144 k-points, spin-polarised): 32 s on 16 vCPUs (Intel Xeon).", "Together these used 14 vCPU-minutes."]}}